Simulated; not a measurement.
{"formula": "InGaTe3", "space_group": "Cc", "property": "large polarons", "method": {"name": "r²SCAN+rVV10, by Fröhlich's model and Feynman's solution of it, from the band masses, the Born charges and the vibrations at Γ, with the response to a field in r²SCAN", "program": "dft", "known_error": "In our tests on six simple semiconductors and halides, the electrons' coupling lay within 20% of the value that follows from measurements in five (listed by Devreese, arXiv:cond-mat/0004497) and was half of it in CuCl (whose measured phonon we took from memory), and holes, edges of d or f bands and compounds of Pb, Bi or Po weren't tested."}, "notes": ["Spin–orbit coupling is left out. Where an edge is made of the levels of In or Te, other than s levels, it can change that carrier's mass severalfold, and the other values change with the mass.", "Masses are in electron masses, at the polar phonons' energy from each band edge, and α is the Fröhlich coupling. The model leaves out short-range forces, which can trap a carrier whatever its α.", "Here k is in the reciprocal vectors of the cell that is given.", "The remaining notes are on the crystal's structure and ground state.", "Without spin–orbit coupling, a narrow gap in r²SCAN+rVV10 of a compound of Sb, Te, Hg or Tl can be too wide as well as too narrow.", "With spin–orbit coupling a gap in r²SCAN+rVV10 is usually too narrow, so it needn't be nearer the real one than the gap without."], "caution": "Some of these results are doubtful; see the notes after them.", "values": {"electron_frohlich_coupling": null, "electron_polaron_binding_meV": null, "electron_polaron_mass_m_e": null, "hole_frohlich_coupling": null, "hole_polaron_binding_meV": null, "hole_polaron_mass_m_e": null, "mean_longitudinal_polar_phonon_meV": null}, "structure": {"cell": {"a": 7.439, "b": 12.891, "c": 7.454, "beta": 110.14}, "sites": [["In", "4a", 0, 0.0895, 0], ["Ga", "4a", 0.0264, 0.2515, 0.5003], ["Te", "4a", 0.1097, 0.4162, 0.3521], ["Te", "4a", 0.1444, 0.2715, 0.8813], ["Te", "4a", 0.18, 0.085, 0.4014]], "relaxed_in": "r²SCAN+rVV10", "starting_structure": "a calculated one, made by putting other elements into a structure from the Materials Project or the Crystallography Open Database and relaxing it with the learned potential PET-OMat"}, "ground_state": {"method": "r²SCAN+rVV10", "program": "dft", "energy_above_hull_meV_per_atom": 3, "magnetic_order": "none"}, "notes_on_the_results": {"notes": ["A polar vibration is so soft that the coupling depends on small errors in the forces. The lowest polar one lies at 32 cm⁻¹, and its kinetic energy is 69% Te and 22% In. Adding (2.5 meV)² to the square of each vibration's energy changes the coupling by more than our limit of 8%.", "ε∞ is 9.61 and ε₀ is 13.3, and 1/ε∞ − 1/ε₀, as a mean over directions, is 0.0286. The longitudinal polar modes that screen most lie between 5 and 28 meV. One mean stands for them only roughly. Of all this, only ε∞ counts as a value.", "Electrons, at a point near k = (0.33, 1, −0.33): the conductivity mass is 0.31, and α uses ⟨√m⟩² = 0.34. Summed over the polar modes, α is 0.51, and with a mean phonon of 16 meV the length √(ħ/2mω) is 26.6 Å. The polaron is bound by 8.2 meV, and its mass is 0.34. By direction and band, the masses run from about 0.18 to 0.55 or more, so one mass stands for them only roughly. Another valley at Γ, 0.11 eV further from the gap, is left out. None of these numbers for the electrons counts as a value, since they rest on that soft vibration.", "Holes, at Γ: the conductivity mass is 0.26, and α uses ⟨√m⟩² = 0.39. Summed over the polar modes, α is 0.51, and with a mean phonon of 17 meV the length √(ħ/2mω) is 24.3 Å. The polaron is bound by 8.6 meV, and its mass is 0.30. With the band's anisotropy, the coupling is taken to add to the polaron's mass as α = 0.82 would in a round band. By direction and band, the masses run from about 0.10 to 1.3 or more, so one mass stands for them only roughly. None of these numbers for the holes counts as a value, since they rest on that soft vibration.", "With so narrow a calculated gap, ε∞ and a light band's mass can be far off, and the polarons' values with them."]}, "run_times": {"this_property": ["r²SCAN+rVV10 finite-difference Γ-point phonons with their ground state (10 atoms, 80 k-points): 3.0 min on 16 vCPUs (AMD EPYC).", "r²SCAN DFPT permittivity and Born charges with their ground state (10 atoms, 80 k-points, 7×7×7 k-mesh for the density and further k-points of its own for the field's response): 10 s on one H100 GPU.", "r²SCAN+rVV10 single point with band energies, 2 runs (10 atoms, 3×3×3 k-mesh): 18 s (bands at 197 k-points) and 18 s (bands at 105 k-points) on 16 vCPUs (AMD EPYC).", "r²SCAN+rVV10 single point with band energies, 3 runs (10 atoms, 3×3×3 k-mesh): from 9 s (bands at 5 k-points) to 11 s (bands at 1 k-point) on 4 vCPUs (AMD EPYC), summing to 30 s.", "Together these used 60 vCPU-minutes and 10 s of an H100."]}}